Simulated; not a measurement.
{"film": "amorphous Ga₂O₃", "defect": "an oxygen vacancy", "series": "Oxygen vacancies in amorphous Ga₂O₃, from site to site", "method": "Plane-wave PAW DFT in our DFT code, at the one k-point (¼, ¼, ¼) and at the film's own fixed lattice. r²SCAN found the structures, with the middle of a smooth cutoff at 330 eV in the searches and then at 540 eV. HSE06, DD-PBE0 and HISS are single points at those structures, at 510 eV. DD-PBE0 has 1/ε∞ = 0.307 of exact exchange, by the film's calculated ε∞, and HISS is a double range-separated hybrid. An even number of electrons was relaxed without spin, and then tested for a lower magnetic state in r²SCAN, but in the hybrids only at saddles with a narrow gap. \"HSE06, relaxed\" is no single point, but has each structure converged again in HSE06. At each charge DFT relaxed starting structures about the site, and for a full shell that stayed there a learned potential proposed more. The lowest form at the site was taken, which needn't be the lowest in the cell. Where hops were searched, it then settled, step by step, into any lower minimum that it reaches with its electrons kept, either over less than 0.2 eV or, if that minimum is no hop away, by a way no higher than its lowest hop. Values are for the settled form unless they say otherwise. A vacancy lies at that O site of the perfect film which is left over when all O are matched to those by the least movement, so it can move while trapped electrons stay on some of the same metals. An ionised one often settles at another site, and its main level then includes that move. Annealing, which wasn't done, would let an ionised one find lower sites and the glass close up further about it, and so raise its levels. A formation energy has the Fermi level at the conduction edge, counts O from ½O₂ and H from ½H₂ at rest, and has Kumagai and Oba's correction for a charge's images. A level (q/q′) is the Fermi level at which those charges tie. Levels are counted from the same method's conduction edge in the perfect cell, with its atoms at rest, so a negative one is in the gap and a positive one in the band. That edge is at Γ, from a 2×2×2 mesh. Electrons that spread over more than a quarter of the atoms are the band's, and give no value. Atoms' shares and charges, lengths and harmonic wavenumbers are r²SCAN's. A free energy adds the ideal gas and three modes for each atom that comes or goes, and no other change in the film's vibrations or edges. To see whether the glass itself had relaxed, each full shell's form was undone, with any missing O put back in the best of up to 25 holes. A form one hop away wasn't, and may include such a gain. It's the end of one of the lowest few hops, and others may end lower. In, Ga and Zn count as bonded to O within 2.65, 2.35 and 2.5 Å, and to H within 2.45, 2.2 and 2.25. A bond to O is broken or made if it passes that by 0.15 Å on both sides. Coordinates are in Å from the O, the vacant site, the H or the middle of two H.", "film's_making": "The film is modelled by 8 cubic, periodic and stoichiometric cells of 180 atoms, with no surface and no hydrogen of their own. A learned potential cooled each from a melt, at 10 K/ps from 1,900 to 700 K, at no pressure. r²SCAN relaxed the cells to zero pressure, though a cube keeps a shear stress of about 1 GPa, and aged them: it put a vacancy (neutral, and +2) or a proton at each O, or a hydride beside each metal atom, relaxed, undid that and relaxed again, and kept any form that was over 0.04 eV lower with no O–O or metal–metal bond. A wider search can still find lower ones. A sputtered or ALD film isn't made so, and its structure may differ.", "known_errors": "At 34 sites r²SCAN's search was repeated with twice the effort and another seed. Of their 60 forms, 49 kept their energy within 0.05 eV. Seven came out lower, by up to 0.4 eV (about 30% of r²SCAN's gap), and four higher, by up to 0.75. Forms in five compositions were relaxed again in cells eight times as large, in r²SCAN at the lower cutoff and with no new search. Some bare vacancies then gave their electrons to the band, and fell by 0.4 to 1.5 eV (30% of r²SCAN's gap or more), so the small cell can hold forms that a film wouldn't. They were all three neutral ones whose filled level lay within 0.3 eV of the conduction edge, three of 13 from there to 0.7, and seven of nine at +1 within 0.6, but none of 13 deeper forms. With electrons kept at the defect, 39 levels moved by 0.05 eV (root mean square; 4% of that gap), and 81 formation energies by 0.06, but 20 others, in which more than five atoms move over 0.5 Å, by 0.18 (15%). At the same structures, 16 r²SCAN levels differed in VASP by 0.04 eV, and 40 formation energies by 0.07 (root mean squares; 3 and 5% of the gap). From each method's conduction edge, 29 levels lay on average 0.57 eV higher in r²SCAN than in the RPA with G₀W₀'s edge, and 0.40 higher in HSE06 (19 and 14% of G₀W₀'s gap). DD-PBE0's and HISS's differed from the RPA's by 2 and 5% of it (root mean squares), though their gaps are 17% wider. Where the ionised vacancy barely stays at its site, how far it settles depends on the search. ", "lab_check": "We found no measured thermodynamic level or formation energy of this defect in an amorphous film, so those and their trends with composition are unchecked. In crystalline ZnO, each method makes the vacancy deep, with no stable +1 charge, as is observed. Its filled level's depth there was 32% (1.0 eV) less than its absorption peak's energy in HSE06, which misses our bar of 0.8 eV, and 9 to 11% less in DD-PBE0 and HISS. With no bar set, 53 neutral vacancies' filled levels in amorphous InGaZnO₄ were compared with the mean optical depths of states in two sorts of transistor, which were put down to vacancies only by comparison with DFT. On average HSE06's were 17 and 31% too shallow, DD-PBE0's 36 and 13% too deep, and HISS's within 15%. HSE06's gap of amorphous InGaZnO₄ is 21% under measured ones, and DD-PBE0's and HISS's are 8 to 9% over.", "cell": {"atoms": "Ga72 O108", "side_Å": 12.88, "film's_density_g/cm³": 5.26}, "site": "cell 2, site 148 (Ga3), an O that was chosen at random, apart from its cell's others", "that_O_in_the_perfect_film": {"its_metals_(and_how_many_O_each_has)": "Ga at 1.86 Å (5 O), Ga at 1.86 Å (5 O), Ga at 1.91 Å (5 O)", "Bader_charge_e": -1.34, "electron's_potential_energy_over_the_mean_at_O_eV": -0.17, "atoms_within_3.5_Å_xyz": "O 0.00 0.00 0.00; Ga -0.43 -1.02 1.49; Ga -0.23 1.84 0.11; Ga 1.60 0.06 -1.04; O 1.52 1.94 -0.83; O 1.46 -1.93 -1.29; O -0.69 0.63 2.65; O 1.23 -1.54 2.06; O 0.64 0.10 -2.80; O -2.18 1.80 0.65; O -0.97 2.29 -1.62; Ga 0.09 -1.76 -2.49; O -0.93 -2.87 0.52; O -2.27 -1.13 1.85; O 3.21 -0.22 -0.13; O 0.25 2.93 1.51; Ga 2.96 -0.56 1.71"}, "cell's_gap_eV": {"r²SCAN": 2.5, "HSE06": 3.67, "DD-PBE0": 4.98, "HISS": 4.73, "HSE06, relaxed": 3.7}, "calculated_static_permittivity_in_the_correction": 11.1, "charges": [{"charge": "+2", "starting_structures": "30, of which 7 went to another place or bonding", "film's_change": {"furthest_move": "Ga by 1.01 Å", "move_over_0.5_Å": "3 Ga and 3 O", "bonds_broken": "3 Ga–O", "bonds_made": "4 Ga–O"}, "atoms_within_3.5_Å_xyz": "Ga 1.87 0.15 -1.26; Ga -0.31 2.40 0.10; O 1.41 1.91 -0.72; O -1.96 1.46 0.44; O 1.42 -1.80 -1.20; Ga -0.35 -0.98 2.50; O 1.24 -1.53 2.01; O -0.71 0.78 2.68; O 0.74 0.11 -2.80; O -0.94 2.15 -1.83; O -2.04 -1.32 1.81; Ga 0.09 -1.74 -2.49; O 3.29 -0.13 -0.13; Ga -2.81 0.47 1.76", "formation_energy_eV": {"r²SCAN": 6.82, "HSE06": 7.11, "DD-PBE0": 8.22, "HISS": 8.17, "HSE06, relaxed": 7.15}, "of_which_the_images'_correction_in_r²SCAN_eV": 0.48, "a_lower_form_one_hop_away": {"hop": "the vacancy moves", "barrier_in_r²SCAN_eV": 0.31, "formation_energy_eV": {"r²SCAN": 3.92, "HSE06": 4.19, "DD-PBE0": 5.28, "HISS": 5.11, "HSE06, relaxed": 4.24}}}, {"charge": "+1", "starting_structures": "6, of which 1 gave electrons to the conduction band", "trapped_electrons": {"of_the_highest_filled_level": "Ga with 4 O has 20% (and gains 0.34 e), Ga with 4 O has 16% (and gains 0.31 e), Ga with 4 O has 5% (and gains 0.10 e)", "closest_of_those_metals": "Ga–Ga at 2.67 Å, against 2.80 in the perfect film"}, "has_settled_at_another_O_site": {"its_metals_(and_how_many_O_each_has)": "Ga at 1.87 Å (4 O), Ga at 1.88 Å (5 O), Ga at 1.88 Å (4 O)", "Bader_charge_e": -1.31, "electron's_potential_energy_over_the_mean_at_O_eV": 0.1}, "from_the_chosen_site_Å": 3.14, "film's_change": {"furthest_move": "O by 2.01 Å", "move_over_0.5_Å": "4 O and 1 Ga", "bonds_broken": "4 Ga–O", "bonds_made": "2 Ga–O"}, "trapped_electrons'_Kohn–Sham_level_eV": {"r²SCAN": -1.2, "HSE06": -1.83, "DD-PBE0": -2.97, "HISS": -2.46, "HSE06, relaxed": -1.88}, "formation_energy_eV": {"r²SCAN": 5.79, "HSE06": 5.88, "DD-PBE0": 6.55, "HISS": 6.74, "HSE06, relaxed": 5.9}, "of_which_the_images'_correction_in_r²SCAN_eV": 0.11}, {"charge": "0", "starting_structures": "34", "trapped_electrons": {"of_the_highest_filled_level": "Ga with 3 O has 20% (and gains 0.72 e), Ga with 4 O has 18% (and gains 0.54 e)", "closest_of_those_metals": "Ga–Ga at 2.42 Å, against 2.80 in the perfect film"}, "film's_change": {"furthest_move": "O by 1.74 Å", "move_over_0.5_Å": "8 O and 2 Ga", "bonds_broken": "5 Ga–O", "bonds_made": "4 Ga–O"}, "atoms_within_3.5_Å_xyz": "Ga -0.33 1.29 0.15; Ga 1.44 0.16 -1.05; O -1.74 0.08 0.73; Ga -0.51 -1.14 1.47; O 1.25 -1.67 1.66; O 1.39 -1.90 -1.32; O -1.19 2.34 -1.05; O 0.00 2.51 1.62; O 0.49 -0.07 -3.02; O 1.52 1.90 -1.89; O -0.53 -0.13 3.03; O -1.20 -2.74 0.73; O 3.13 -0.09 -0.22; Ga 0.08 -1.87 -2.62; Ga 0.55 1.43 3.05; Ga 2.98 -0.64 1.57; O 2.19 0.87 2.53", "trapped_electrons'_Kohn–Sham_level_eV": {"r²SCAN": -1.89, "HSE06": -2.68, "DD-PBE0": -3.84, "HISS": -3.39, "HSE06, relaxed": -2.78}, "formation_energy_eV": {"r²SCAN": 4.55, "HSE06": 4.26, "DD-PBE0": 4.34, "HISS": 4.54, "HSE06, relaxed": 4.26}}], "level_(+2/0)_from_the_conduction_edge_eV": {"r²SCAN": -1.14, "HSE06": -1.42, "DD-PBE0": -1.94, "HISS": -1.81, "HSE06, relaxed": -1.45}, "that_level_with_the_lower_forms_one_hop_away_eV": {"r²SCAN": 0.32, "HSE06": 0.04, "DD-PBE0": -0.47, "HISS": -0.28, "HSE06, relaxed": 0.01}, "stable_charge_at_the_conduction_edge,_before_any_hop": {"r²SCAN": "0", "HSE06": "0", "DD-PBE0": "0", "HISS": "0", "HSE06, relaxed": "0"}, "those_methods_agree_on_it": true, "notes": ["At charge 0, the film doesn't go back once the defect is undone, but in r²SCAN stays 0.12 eV over where it began.", "In r²SCAN, HSE06 and relaxed HSE06, the other charge is the stable one after that hop."], "note_on_the_runs": "A run of rough relaxations has up to four, with the time of all and the steps of the longest.", "run_times": ["rough r²SCAN relaxations of a search, in our DFT code, 35 runs (179 to 180 atoms): 33 to 661 s each on 8 vCPUs (AMD EPYC, Intel Xeon).", "relaxations with a learned potential, and not DFT, 2 runs (179 atoms): 4 s each on one shared H100.", "r²SCAN relaxation and single point, in our DFT code, 5 runs (179 to 180 atoms): 207 to 574 s each on 8 vCPUs (AMD EPYC, Intel Xeon).", "single points in HSE06, DD-PBE0, HISS, with the search for lower states, in our DFT code, 3 runs (179 to 180 atoms): 34 to 54 s each on one H200.", "HSE06 relaxation and single point, in our DFT code, 3 runs (179 to 180 atoms): 19 to 26 s each on one H200.", "rough r²SCAN relaxations of a search, in our DFT code, 4 runs (179 atoms): 306 to 719 s each on 4 vCPUs (AMD EPYC, Intel Xeon).", "single points in HSE06, DD-PBE0, HISS, with the search for lower states, in our DFT code (179 atoms): 155 s on one H100.", "HSE06 relaxation and single point, in our DFT code (179 atoms): 72 s on one H100.", "the molecule O₂ in each method, in our DFT code (2 atoms): 46 s on one H200.", "r²SCAN force constants by finite differences, in our DFT code (180 atoms): 294 s on 8 vCPUs (AMD EPYC).", "single points in r²SCAN, HSE06, DD-PBE0, HISS, with the search for lower states, in our DFT code (180 atoms): 117 s on one H200.", "single points in HSE06, with the search for lower states, in our DFT code (180 atoms): 35 s on one H200."]}